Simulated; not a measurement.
{"formula": "ZnGa2Te4", "space_group": "I-42m", "property": "lattice thermal conductivity", "of": {"temperature_K": 300}, "method": {"name": "the phonons' Boltzmann equation with three-phonon, four-phonon and isotope scattering, and wave-like tunnelling between branches, on forces from r²SCAN+rVV10", "program": "The DFT code, phono3py 4.13 and FourPhonon 1.3, with our own scripts for the force constants", "known_error": "In our test of r²SCAN near 300 K on 44 crystals that are bonded in three dimensions, it lay typically 13% above single crystals' measured values and 50% above polycrystals', and one in ten was off by a factor of 2."}, "notes": ["The crystal is taken as perfectly ordered, and any mixing of its elements on one kind of site, as in a solid solution, would usually lower the conductivity, and greatly if their masses differ widely.", "The conductivity is a mean over directions, for the perfect lattice as it is at 0 K, whether or not that survives to this temperature.", "The force constants were fitted to the forces in 148 randomly displaced supercells, with Born charges found by perturbation theory with r²SCAN.", "The strongest bonds set the cubic forces' share, which says little of a loosely held atom.", "The carriers' medians are weighted by the heat that each mode carries, and that of the free path needn't be the product of the other two. These medians follow whichever modes still carry the heat, so more scattering can raise them.", "Branches are counted from the lowest at each wavevector.", "The phonons' mesh has 1,690 wavevectors, and a listed mode's share of the heat is that of all its equivalent wavevectors together. The modes nearest Γ also stand for the longer waves that the mesh misses, so their shares, and those of the lowest frequencies, depend on the mesh.", "Tunnelling between branches is in the conductivity, and is left out of the shares of the heat and of the medians.", "The grains' walls are taken to scatter every phonon. The values by axis within one grain include tunnelling.", "Wavevectors q are in the reciprocal axes of the conventional cell.", "The values leave out spin–orbit coupling.", "The remaining notes are on the crystal's structure and ground state.", "Without spin–orbit coupling, a narrow gap in r²SCAN+rVV10 of a compound of Sb, Te, Hg or Tl can be too wide as well as too narrow.", "With spin–orbit coupling a gap in r²SCAN+rVV10 is usually too narrow, so it needn't be nearer the real one than the gap without."], "caution": "The crystal's structure or ground state is in some doubt; see the notes after the results.", "structure": {"cell": {"a": 5.905, "c": 12.02}, "sites": [["Zn", "2a", 0, 0, 0], ["Ga", "4d", 0, 0.5, 0.25], ["Te", "8i", 0.232, 0.232, 0.3836]], "relaxed_in": "r²SCAN+rVV10", "starting_structure": "a calculated one from the Alexandria database"}, "values": {"conductivity_W_per_m_K": 6.3, "conductivity_by_axis_W_per_m_K": {"a": 6.9, "b": 6.9, "c": 5.1}, "isotopically_pure_conductivity_W_per_m_K": 6.5, "conductivity_in_100_nm_grains_W_per_m_K": 3.6, "conductivity_by_axis_within_one_100_nm_grain_W_per_m_K": {"a": 4.1, "b": 4.1, "c": 2.7}, "frequency_below_which_heat_is_carried_in_100_nm_grains_cm-1": {"50%": 45, "90%": 82}, "percent_of_heat_by_the_lowest_three_branches_in_100_nm_grains": 65, "lattice_thermal_diffusivity_mm2_per_s": 4.7, "isochoric_heat_capacity_MJ_per_m3_K": 1.33, "heat_carriers": {"median_free_path_nm": 73, "median_speed_km_per_s": 1.7, "median_lifetime_ps": 39, "percent_of_heat_capacity_that_carries_half_the_heat": 2.2}, "frequency_below_which_heat_is_carried_cm-1": {"50%": 38, "90%": 72}, "percent_of_heat_by_frequency_cm-1": {"0 to 10": 2, "10 to 20": 16, "20 to 30": 15, "30 to 40": 22, "40 to 50": 19, "50 to 60": 8, "60 to 70": 8, "70 to 80": 4, "80 to 90": 2, "over 90": 5}, "percent_of_heat_by_branch": {"1": 28, "2": 26, "3": 23, "4": 4, "5": 3, "6": 5, "7 to 21": 10}, "modes_that_carry_the_most_heat": [{"branch": 3, "at": "q = (1/13, 0, 0)", "equivalent_wavevectors": 4, "frequency_cm-1": 14, "speed_km_per_s": 3.2, "lifetime_ps": 210, "percent_of_heat": 2.7}, {"branch": 3, "at": "q = (1/13, 0, 1/5)", "equivalent_wavevectors": 8, "frequency_cm-1": 24, "speed_km_per_s": 3.3, "lifetime_ps": 74, "percent_of_heat": 2.0}, {"branch": 1, "at": "q = (1/13, 0, 1/5)", "equivalent_wavevectors": 8, "frequency_cm-1": 12, "speed_km_per_s": 1.7, "lifetime_ps": 240, "percent_of_heat": 1.8}, {"branch": 3, "at": "q = (0, 0, 1/5)", "equivalent_wavevectors": 2, "frequency_cm-1": 18, "speed_km_per_s": 3.1, "lifetime_ps": 190, "percent_of_heat": 1.6}, {"branch": 1, "at": "q = (1/13, 0, 0)", "equivalent_wavevectors": 4, "frequency_cm-1": 9, "speed_km_per_s": 2.2, "lifetime_ps": 270, "percent_of_heat": 1.6}, {"branch": 3, "at": "q = (2/13, 1/13, 1/5)", "equivalent_wavevectors": 16, "frequency_cm-1": 40, "speed_km_per_s": 3.3, "lifetime_ps": 37, "percent_of_heat": 1.4}, {"branch": 3, "at": "q = (1/13, 1/13, 1/5)", "equivalent_wavevectors": 8, "frequency_cm-1": 31, "speed_km_per_s": 3.6, "lifetime_ps": 49, "percent_of_heat": 1.4}, {"branch": 2, "at": "q = (1/13, 0, 0)", "equivalent_wavevectors": 4, "frequency_cm-1": 11, "speed_km_per_s": 2.4, "lifetime_ps": 190, "percent_of_heat": 1.3}], "heat_capacity_weighted_anharmonic_linewidth_percent_of_frequency": 0.83, "cubic_forces_at_classical_thermal_displacements_percent_of_harmonic": 19, "four_phonon_percent_of_heat_carrying_phonons_scattering": 8, "tunnelling_percent_of_conductivity": 1}, "ground_state": {"method": "r²SCAN+rVV10", "program": "dft", "energy_above_hull_meV_per_atom": 7, "magnetic_order": "none"}, "notes_on_the_results": {"notes": ["The conductivity would be 10% higher without four-phonon scattering, and 2% lower in the relaxation-time approximation.", "Our own correction for the longest sound waves, which phono3py's mesh samples poorly, gives 7% of the conductivity.", "By the fitted force constants, the lowest optical mode at Γ is 59 cm⁻¹, moving the atoms mostly perpendicular to c, with 68% of its kinetic energy on Te, 18% on Ga and 14% on Zn; and the lowest mode of the waves that double the cell, at q = (1/2, 1/2, 0), is 34 cm⁻¹, with 68% of its kinetic energy on Te, 17% on Zn and 15% on Ga. Under 40 cm⁻¹ the fit can be off by tens of cm⁻¹, and can hide a weak instability. A mode can be low because its atoms are heavy, so these shares needn't show which atom is held most loosely.", "A separate calculation of its harmonic spectrum, by frozen waves, found no imaginary mode at its own wavevectors.", "The remaining notes are on the crystal's structure and ground state.", "The crystal lies 7 meV per atom above another structure of this formula, one from the Materials Project in space group I-4."]}, "run_times": {"this_property": ["Drawing of randomly displaced supercells: 1 s on 4 vCPUs (AMD EPYC).", "r²SCAN+rVV10 single point, 120 runs: from 9 s (28 atoms, 9 k-points) to 29 s (35 atoms, 9 k-points) on 16 vCPUs (Intel Xeon), summing to 32 min.", "r²SCAN+rVV10 single point, 32 runs (21 atoms): from 12 s to 38 s (both of those: 12 k-points) on 4 vCPUs, summing to 18 min.", "r²SCAN DFPT permittivity and Born charges with their ground state (7 atoms, 147 k-points, 9×9×9 k-mesh for the density and further k-points of its own for the field's response): 2.2 min on 16 vCPUs (Intel Xeon).", "phono3py and FourPhonon, phonon Boltzmann transport with three-phonon scattering and randomly sampled four-phonon processes, after a fit of force constants to given forces (7 atoms, 1,690 three-phonon q-points): 6.1 min on 16 vCPUs (AMD EPYC).", "Together these used 12 vCPU-hours."]}}